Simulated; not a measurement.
{"formula": "KCN", "space_group": "Pmmn", "property": "relaxed structure and ground state", "method": {"name": "r²SCAN", "program": "VASP 6.6.1", "in_general": "The crystal is relaxed with density functional theory in VASP, a plane-wave PAW code, using r²SCAN, a meta-GGA functional, with spin. DFT starts from a learned potential's guess (PET-MAD or PET-OMat) where that lies near the starting structure, and from the starting structure too where the guess goes far. A few collinear magnetic orders are tried wherever a moment survives, and the relaxation keeps the starting symmetry unless such an order lowers it. All this is at 0 K, for perfectly ordered crystals, without zero-point energy, spin–orbit coupling, a Hubbard U or long-range dispersion forces. VASP gives the energies, forces and stresses, and our own optimiser moves the atoms and the cell, with the stress corrected for the finite cutoff.", "caveats": ["At room temperature it is cubic, with its CN ions oriented at random. This is the ordered orthorhombic form that it takes when cold."]}, "structure": {"origin_choice": 2, "cell": {"a": 4.208, "b": 6.079, "c": 5.283}, "sites": [["K", "2a", 0.25, 0.25, 0.2232], ["C", "2b", 0.25, 0.75, 0.3613], ["N", "2b", 0.25, 0.75, 0.14]], "relaxed_in": "r²SCAN", "starting_structure": "a calculated one from the Materials Cloud three-dimensional crystals database, as copied in the data set Massive Atomic Diversity", "before_relaxation": {"space_group": "Pmmn", "origin_choice": 2, "cell": {"a": 4.145, "b": 6.061, "c": 5.267}, "sites": [["K", "2a", 0.25, 0.25, 0.2275], ["C", "2b", 0.25, 0.75, 0.3602], ["N", "2b", 0.25, 0.75, 0.1366]]}}, "values": {"volume_Å3_per_atom": 22.52, "density_g_per_cm3": 1.6, "formation_energy_eV_per_atom": -0.377, "cohesive_energy_eV_per_atom": 4.79, "band_gap_eV": 5.68, "least_direct_gap_eV": 5.92, "magnetic_order": "none"}, "notes_on_the_results": {"notes": ["Relaxed KCN: space group Pmmn, 6 atoms in the primitive cell, 22.52 Å³ per atom, 1.60 g/cm³", "Neighbours: K has 4 N (2 at 2.85 and 2 at 3.07 Å) and 4 C (2 at 3.04 and 2 at 3.13 Å) [2 more C at 3.74 Å]. C has 1 N at 1.17 Å and 4 K (2 at 3.04 and 2 at 3.13 Å). N has 1 C at 1.17 Å and 4 K (2 at 2.85 and 2 at 3.07 Å).", "Formation energy: −0.377 eV per atom, from bcc K (space group Im-3m), graphite (space group P6_3/mmc) and N₂ molecules.", "Cohesive energy: 4.79 eV per atom, from free atoms. The elements' own are K 0.85, C 7.61, N 4.78.", "Magnetism: no moments survive from a start with parallel spins.", "Band gap (r²SCAN): 5.68 eV, indirect, from the zone-boundary point k = (0, 0, 0.5) to Γ. The least direct gap is 5.92 eV, at a point near k = (0, 0, 0.27). Here k is in the reciprocal axes of the conventional cell."]}, "run_times": {"this_calculation": ["VASP, r²SCAN single point, 2 runs (6 atoms): 54 s (36 k-points, spin-polarised, light settings) and 2.3 min (144 k-points) on 4 vCPUs.", "The learned potential PET-OMat, finite-difference Hessian to precondition DFT's relaxation (6 atoms): 10 s on 4 vCPUs (AMD EPYC).", "VASP, r²SCAN relaxation (6 atoms, 36 k-points, 3 steps): 2.2 min on 4 vCPUs (AMD EPYC).", "VASP, r²SCAN single point with band energies (6 atoms, 72 k-points, bands at 151 k-points): 4.4 min on 4 vCPUs (AMD EPYC).", "Together these used 40 vCPU-minutes."]}}